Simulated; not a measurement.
{"formula": "Na2TcBr6", "space_group": "P2_1/c", "property": "Bader charges", "method": {"name": "r²SCAN+rVV10, with Bader's analysis of the density", "program": "our DFT code", "known_error": "In our tests on over 100 crystals, our DFT code's and VASP's mean charges of an element differed by 0.01 e in the median, and by about 0.3 e at most, in perchlorates, where our DFT code's match a calculation with all the electrons."}, "notes": ["A Bader charge is not an oxidation state: in a salt it's usually smaller, and in an alloy it also counts how the atoms share the space.", "Our own script averages the atoms' charges, and gives any maximum of the density on a bond between two like atoms of a non-metal or metalloid to those atoms.", "The remaining notes are on the crystal's structure and ground state.", "Without a U, the gap in r²SCAN+rVV10 of a compound with moments on an open d shell can be several times too narrow.", "r²SCAN+rVV10 can choose the wrong magnetic order, or give one to a crystal that really has none."], "structure": {"cell": {"a": 6.794, "b": 7.207, "c": 11.917, "beta": 123.25}, "sites": [["Na", "4e", 0.2979, 0.0951, 0.7599], ["Tc", "2a", 0, 0, 0], ["Br", "4e", 0.1189, 0.025, 0.2406], ["Br", "4e", 0.2303, 0.7023, 0.0547], ["Br", "4e", 0.3586, 0.1865, 0.057]], "relaxed_in": "r²SCAN+rVV10", "starting_structure": "a calculated one from the Alexandria database"}, "values": {"mean_charges_e": {"Na": 0.89, "Tc": 1.43, "Br": -0.53}, "mean_basin_volumes_Å3": {"Na": 9.9, "Tc": 13.8, "Br": 35.0}}, "ground_state": {"method": "r²SCAN+rVV10", "program": "our DFT code", "energy_above_hull_meV_per_atom": 0, "magnetic_order": "antiferromagnetic"}, "run_times": {"this_property": ["Our DFT code, r²SCAN+rVV10 single point with Bader charges (18 atoms, 90 k-points, spin-polarised): 28 s on 16 vCPUs (AMD EPYC)."]}}